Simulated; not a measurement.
{"formula": "AgB3O5", "space_group": "Pna2_1", "property": "spin–orbit splittings at the band edges", "method": {"name": "r²SCAN with spin–orbit coupling", "program": "dft", "known_error": "In our tests on 11 semiconductors with no atom heavier than tellurium, r²SCAN's split-off energies were typically 5% under the measured ones (in Carrier and Wei, arXiv:cond-mat/0403409), while its gaps are usually too narrow, and its spin splittings have had only one test against measurement (Sakano et al., arXiv:1205.3005)."}, "notes": ["The bands, and so the gap, were made self-consistent with spin–orbit coupling, with no atom moved.", "Coordinates of k are in the reciprocal axes of the conventional cell.", "The remaining notes are on the crystal's structure and ground state.", "r²SCAN puts Cu's and Ag's filled d levels too high, so such a compound's gap is typically 0.8 to 1.5 eV too narrow, and can close."], "values": {"r²SCAN_gap_without_the_coupling_eV": 2.71, "r²SCAN_gap_with_the_coupling_eV": 2.66, "valence_top_at": "zone-boundary point k = (0, 0.5, 0.5)", "conduction_bottom_at": "Γ", "valence_spin_splitting_meV": 0, "valence_spin_splitting_coefficient_α_eV_Å": "under 0.05", "conduction_spin_splitting_meV": 0, "conduction_spin_splitting_coefficient_α_eV_Å": "under 0.05"}, "structure": {"cell": {"a": 10.349, "b": 8.317, "c": 3.874}, "sites": [["Ag", "4a", 0.0776, 0.0877, 0], ["B", "4a", 0.028, 0.3981, 0.4226], ["B", "4a", 0.1636, 0.7447, 0.1554], ["B", "4a", 0.1861, 0.4584, 0.9647], ["O", "4a", 0.035, 0.7448, 0.0617], ["O", "4a", 0.0727, 0.5072, 0.7214], ["O", "4a", 0.1324, 0.3518, 0.2137], ["O", "4a", 0.2058, 0.8882, 0.2849], ["O", "4a", 0.2352, 0.6095, 0.1166]], "relaxed_in": "r²SCAN", "starting_structure": "a calculated one from the Materials Project"}, "ground_state": {"method": "r²SCAN", "program": "dft", "energy_above_hull_meV_per_atom": 7, "magnetic_order": "none"}, "notes_on_the_results": {"notes": ["Without the coupling, neither edge is a threefold level that lies clear of the other bands, so no split-off energy is given.", "Spins at the valence edge: the band's two branches lie within 1 meV of each other. Near the zone-boundary point k = (0, 0.5, 0.5) they have no splitting that is linear in k, or one with a coefficient under 0.05 eV Å.", "Spins at the conduction edge: the band's two branches lie within 1 meV of each other. Near Γ they have no splitting that is linear in k, or one with a coefficient under 0.05 eV Å.", "The remaining notes are on the crystal's structure and ground state.", "The crystal lies 7 meV per atom above another structure of this formula, one built by analogy with a form of LiB₃O₅, in space group Pna2_1 too but 11% larger in volume."]}, "run_times": {"this_property": ["r²SCAN+SOC single point with band energies (36 atoms, 36 k-points, with a search for the band edges over many further k-points): 1.7 min on 16 vCPUs (AMD EPYC)."]}}